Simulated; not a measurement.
{"formula": "Sc2Pt2Ga3Ge", "space_group": "Cm", "property": "optical response and colour of a metal", "method": {"name": "r²SCAN", "program": "dft", "known_error": "In our tests on 21 metals, its reflectance near 633 nm missed the measured one by 4 percentage points in the median, but by 19 to 28 in copper, TiN and AuAl₂, and in an earlier test by 38 in VN."}, "notes": ["The spectrum is that of independent particles, without local fields or spin–orbit coupling. The free electrons' damping isn't calculated, but taken as 0.1 eV. The transitions between bands are smeared by 0.1 eV, and their lifetimes, which would smooth peaks and dips, are left out.", "A reflectance is a flat surface's at normal incidence, and the colour is that of its mirror reflection in daylight. They and ε are means over polarisations. The film is free-standing and has that mean ε, and the sunlight is AM1.5G. The sphere is far smaller than the wavelength, and a value for a range is a mean over photon energy.", "The lowest plasmon is taken as the first energy at which ε₁ rises through zero with an ε₂ under 2, or under 5 if that zero is sharp. The strongest peak of energy loss can lie far higher. Over 8 eV ε₁ often grazes zero, so the plasmon can be many eV wide, and another zero could have counted. Its energy hasn't been tested against measurement."], "structure": {"cell": {"a": 9.777, "b": 4.231, "c": 6.509, "beta": 90.41}, "sites": [["Sc", "2a", 0, 0, 0], ["Sc", "2a", 0.1676, 0, 0.4987], ["Pt", "2a", 0.2858, 0, 0.9958], ["Pt", "2a", 0.8803, 0, 0.5043], ["Ga", "2a", 0.456, 0, 0.2956], ["Ga", "2a", 0.7095, 0, 0.799], ["Ga", "2a", 0.7127, 0, 0.202], ["Ge", "2a", 0.457, 0, 0.7036]], "relaxed_in": "r²SCAN", "starting_structure": "a calculated one from the Open Quantum Materials Database"}, "values": {"unscreened_plasma_energy_of_free_electrons_eV": 3.65, "least_unscreened_plasma_energy_over_polarisations_eV": 2.72, "polarisation_of_plasmon_and_onset": "in the direction in which the crystal conducts best", "lowest_plasmon_eV": 15.63, "interband_onset_eV": null, "reflectance_percent": {"450 nm": 49, "550 nm": 53, "633 nm": 54, "650 nm": 54}, "permittivity_at_633_nm": {"ε1": 3.5, "ε2": 24}, "interband_ε2": {"0.5 eV": 32, "0.75 eV": 31, "1 eV": 23, "1.25 eV": 26, "1.5 eV": 26, "2 eV": 24, "3 eV": 16, "5 eV": 9.5}, "colour_CIELAB": {"L*": 78, "a*": 0, "b*": 3, "C*": 3}, "sunlight_absorbed_by_an_opaque_piece_percent": 46, "daylight_through_a_10_nm_film_percent": 21, "width_of_hyperbolic_range_eV": 0.0, "absorption_of_a_small_sphere_in_water_um2_per_um3": {"400 to 700 nm": 13, "700 to 1350 nm": 4.7}, "mean_interband_ε2_from_800_to_2500_nm": 27}, "ground_state": {"method": "r²SCAN", "program": "dft", "energy_above_hull_meV_per_atom": 14, "magnetic_order": "none"}, "notes_on_the_results": {"notes": ["The free electrons' plasma energy is 3.65 eV (4.3 along b, 3.7 perpendicular to the bc plane and 2.7 along c). The plasmon is given for light polarised in the direction in which the crystal conducts best. That polarisation's ε₁ first rises through zero at 1.33 eV, but with an ε₂ of 19 that is too damped to count as a plasmon. The lowest zero that is sharp, or has little loss, is the plasmon at 15.63 eV.", "For light polarised in the direction in which the crystal conducts best, the ε₂ of the transitions between bands is already over 1 at 0.3 eV, the lowest energy that is looked at, so no onset is given. A clear window, in which it stays under 1 just above the plasmon, is looked for only where the plasmon lies under 5 eV.", "At 633 nm, by axis, ε is −0.27 + 27i nearly perpendicular to the bc plane, 2.6 + 28i at 5° from c and 8.1 + 18i along b. Depending on the polarisation, the reflectance runs from 47 to 58%, a contrast of 11 points.", "The absorption of a small sphere of it in water has no strong, clear peak between 0.5 and 5 eV, but rises to 52 μm² per μm³ by 5 eV. The sphere's plasmon needs ε₁ near −3.5 and a small ε₂.", "From 1.94 eV to 5.94 eV, ε₁ is negative for one polarisation and positive for another, and that is the widest of several such stretches. But to count as hyperbolic it has to be larger in size than ε₂ in both, and no such range is 0.05 eV wide. Within that stretch it comes nearest at 3.80 eV, where ε is −3.2 + 12i along c and 3.5 + 14i along b."]}, "run_times": {"this_property": ["r²SCAN single point with independent-particle optics (8 atoms, 480 k-points, 240-point k-mesh for the optics, 117 bands, k·p interpolation between the k-points): 2.2 min on 4 vCPUs (AMD EPYC)."]}}